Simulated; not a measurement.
{"formula": "RbNaPb2As2", "space_group": "P3m1", "property": "refractive index and optical absorption", "method": {"name": "r²SCAN with spin–orbit coupling, by independent particles, with the shift that would give HSE06's gap without the coupling, and without excitons, local fields or phonons", "program": "dft", "known_error": "In our tests it missed 15 measured gaps of compounds of Tl, Pb or Bi by 0.4 eV on average, mostly too low, and eight refractive indices were 4% too high."}, "notes": ["Each transition is smeared by 0.1 eV, which limits how well an onset is placed.", "The remaining notes are on the crystal's structure and ground state.", "The ground state's two gaps alone don't show whether spin–orbit coupling has inverted the bands.", "Without spin–orbit coupling, the gap in r²SCAN+rVV10 of a compound of Pb, Bi or Po can be far wider than the real one, as it is in PbTe and Bi₂Te₃.", "With spin–orbit coupling a gap in r²SCAN+rVV10 is usually too narrow, unless the bands are inverted, so it needn't be nearer the real one than the gap without."], "caution": "Some of these results are doubtful; see the notes after them.", "structure": {"cell": {"a": 4.255, "c": 11.932}, "sites": [["Rb", "1a", 0, 0, 0], ["Na", "1b", "1/3", "2/3", 0.4957], ["Pb", "1c", "2/3", "1/3", 0.3029], ["Pb", "1c", "2/3", "1/3", 0.7532], ["As", "1a", 0, 0, 0.6367], ["As", "1b", "1/3", "2/3", 0.1887]], "relaxed_in": "r²SCAN+rVV10", "starting_structure": "a calculated one from the Open Quantum Materials Database"}, "values": {"refractive_index_at_long_wavelengths": 3.59, "electronic_permittivity": 12.9, "refractive_index_at_589_nm": 3.88, "refractive_index_at_589_nm_by_polarisation": {"across c": 4.22, "along c": 3.07}, "birefringence_at_long_wavelengths": 0.531, "birefringence_at_589_nm": 1.15, "abbe_number": null, "onset_of_direct_absorption_at_1_per_μm_eV": 0.43, "onset_above_band_gap_eV": 0.09, "onset_of_direct_absorption_at_10_per_μm_eV": 1.51, "direct_absorption_at_589_nm_per_μm": 27, "efficiency_of_an_ideal_solar_cell_0.5_μm_thick_by_direct_absorption_percent": 6.5}, "ground_state": {"method": "r²SCAN+rVV10", "program": "dft", "energy_above_hull_meV_per_atom": 3, "magnetic_order": "none"}, "notes_on_the_results": {"notes": ["Every transition is moved up by 0.08 eV, which without the coupling would make the least direct gap 0.78 eV, as in HSE06. The coupling narrows r²SCAN's least direct gap by 0.34 eV, to 0.35 eV, which the shift makes 0.43 eV. It narrows r²SCAN's band gap by 0.19 eV, and the same change turns the 0.53 eV in HSE06 into 0.34 eV.", "The polarisations' onsets lie close together: their spread, from where one reaches 1 per μm to where all do, is 0.01 eV.", "Up to 7 eV, the mean ε₂, smoothed by 0.1 eV, has a peak of 13 at 2.9 eV.", "Light of 589 nm lies above the direct gap, so the index there is the real part of a complex one, which we haven't tested and which can change fast with the wavelength. The mean index doesn't rise from 656 nm to 486, where it is 3.98 and 3.68, so it has no Abbe number.", "Sunlight (AM1.5G) offers 68.0 mA/cm² above the band gap of 0.34 eV, of which a film 500 nm thick on a mirror, with no reflection at its front, absorbs 63.9 by direct transitions. With only the radiative loss of a perfect absorber with that gap, a film's efficiency would be 6.5%.", "Without the coupling, by the same functional and shift, absorption would reach 1 per μm at 0.78 eV, which is 0.25 eV above its band gap of 0.53 eV; at 589 nm the absorption would be 23 per μm and the index 4.15; a film's efficiency would be 13.5%.", "The coupling could be strong enough here to have inverted the bands, which this crystal's symmetry wouldn't show. If it has, this isn't an ordinary insulator's spectrum."]}, "run_times": {"this_property": ["r²SCAN single point, 2 runs (6 atoms): 12 s (54 k-points) and 18 s (243 k-points) on 4 vCPUs (Intel Xeon).", "r²SCAN single point with band energies, 3 runs (6 atoms, 144 k-points): from 18 s (bands at 20 k-points) to 41 s (bands at 123 k-points) on 4 vCPUs (Intel Xeon), summing to 81 s.", "HSE06 single point with band energies (6 atoms, 144 k-points, bands at 5 k-points): 61 s on 16 vCPUs (Intel Xeon).", "r²SCAN+SOC single point with band energies (6 atoms, 144 k-points, with a search for the band edges over many further k-points): 13 s on 16 vCPUs (Intel Xeon).", "r²SCAN+SOC ground state and band symmetries (6 atoms, 144 k-points): 39 s on 16 vCPUs (Intel Xeon).", "r²SCAN+SOC single point with independent-particle optics (6 atoms, 144 k-points, 9,216-point k-mesh for the optics, 144 bands): 10 min on 16 vCPUs (Intel Xeon).", "r²SCAN single point with independent-particle optics (6 atoms, 144 k-points, 9,216-point k-mesh for the optics, 72 bands): 1.7 min on 16 vCPUs (Intel Xeon).", "r²SCAN single point with independent-particle optics (6 atoms, 192 k-points, 72 bands, k·p interpolation between the k-points): 53 s on 4 vCPUs (Intel Xeon).", "Together these used 3.9 vCPU-hours."]}}